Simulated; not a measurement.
{"formula": "YNbCo4B4", "space_group": "P4/mmm", "property": "optical response and colour of a metal", "method": {"name": "r²SCAN", "program": "dft", "known_error": "In our tests on 21 metals, its reflectance near 633 nm missed the measured one by 4 percentage points in the median, but by 19 to 28 in copper, TiN and AuAl₂, and in an earlier test by 38 in VN."}, "notes": ["The spectrum is that of independent particles, without local fields or spin–orbit coupling. The free electrons' damping isn't calculated, but taken as 0.1 eV. The transitions between bands are smeared by 0.1 eV, and their lifetimes, which would smooth peaks and dips, are left out.", "A reflectance is a flat surface's at normal incidence, and the colour is that of its mirror reflection in daylight. They and ε are means over polarisations. The film is free-standing and has that mean ε, and the sunlight is AM1.5G. The sphere is far smaller than the wavelength, and a value for a range is a mean over photon energy.", "The lowest plasmon is taken as the first energy at which ε₁ rises through zero with an ε₂ under 2, or under 5 if that zero is sharp. The strongest peak of energy loss can lie far higher. Over 8 eV ε₁ often grazes zero, so the plasmon can be many eV wide, and another zero could have counted. Its energy hasn't been tested against measurement.", "The remaining notes are on the crystal's structure and ground state.", "r²SCAN puts the magnetic metals Cr, Fe and Co too low in energy beside many of their compounds, so one that has been made can seem unstable, most of all where that element is among its competing phases."], "structure": {"cell": {"a": 3.457, "c": 8.884}, "sites": [["Y", "1a", 0, 0, 0], ["Nb", "1d", 0.5, 0.5, 0.5], ["Co", "4i", 0, 0.5, 0.2686], ["B", "2g", 0, 0, 0.3943], ["B", "2h", 0.5, 0.5, 0.1617]], "relaxed_in": "r²SCAN", "starting_structure": "a calculated one, made by putting other elements into a structure from the Materials Project or the Crystallography Open Database and relaxing it with the learned potential PET-OMat"}, "values": {"unscreened_plasma_energy_of_free_electrons_eV": 3.84, "least_unscreened_plasma_energy_over_polarisations_eV": 3.7, "polarisation_of_plasmon_and_onset": "none, as they are those of the mean ε", "lowest_plasmon_eV": 19.47, "interband_onset_eV": null, "reflectance_percent": {"450 nm": 47, "550 nm": 50, "633 nm": 54, "650 nm": 56}, "permittivity_at_633_nm": {"ε1": 0.57, "ε2": 19}, "interband_ε2": {"0.5 eV": 41, "0.75 eV": 35, "1 eV": 30, "1.25 eV": 23, "1.5 eV": 22, "2 eV": 19, "3 eV": 14, "5 eV": 9.0}, "colour_CIELAB": {"L*": 76, "a*": 2, "b*": 3, "C*": 4}, "sunlight_absorbed_by_an_opaque_piece_percent": 44, "daylight_through_a_10_nm_film_percent": 25, "width_of_hyperbolic_range_eV": 0.0, "absorption_of_a_small_sphere_in_water_um2_per_um3": {"400 to 700 nm": 15, "700 to 1350 nm": 5.0}, "mean_interband_ε2_from_800_to_2500_nm": 29}, "ground_state": {"method": "r²SCAN", "program": "dft", "energy_above_hull_meV_per_atom": 42, "magnetic_order": "none"}, "notes_on_the_results": {"notes": ["The free electrons' plasma energy is 3.84 eV (3.7 across c and 4.1 along c). The mean ε₁ first rises through zero at 1.29 eV, but with an ε₂ of 23 that is too damped to count as a plasmon. The lowest zero that is sharp, or has little loss, is the plasmon at 19.47 eV.", "Up to 8 eV, the mean ε₂ of the transitions between bands has a local peak of 9.3 at 6.8 eV. It is already over 1 at 0.3 eV, the lowest energy that is looked at, so no onset is given. A clear window, in which it stays under 1 just above the plasmon, is looked for only where the plasmon lies under 5 eV.", "At 633 nm, by axis, ε is 3.2 + 23i across c and −4.8 + 13i along c.", "The absorption of a small sphere of it in water has no strong, clear peak between 0.5 and 5 eV, but rises to 52 μm² per μm³ by 5 eV. The sphere's plasmon needs ε₁ near −3.5 and a small ε₂.", "From 0.80 eV to 2.44 eV, ε₁ is negative for one polarisation and positive for another, and that is the widest of several such stretches. But to count as hyperbolic it has to be larger in size than ε₂ in both, and no such range is 0.05 eV wide. Within that stretch it comes nearest at 1.60 eV, where ε is 11 + 23i across c and −10 + 20i along c."]}, "run_times": {"this_property": ["r²SCAN single point with independent-particle optics (10 atoms, 588 k-points, 147-point k-mesh for the optics, 120 bands, k·p interpolation between the k-points): 47 s on 4 vCPUs (AMD EPYC)."]}}